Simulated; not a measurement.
{"formula": "AgIrO4", "space_group": "P-1", "property": "Mössbauer parameters", "of": {"nucleus": "193Ir"}, "method": {"name": "r²SCAN", "program": "dft", "known_error": "These runs use the DFT code's usual PAW data, as the ground state did."}, "notes": ["The hyperfine field rests on the calculated magnetic order, leaves out its orbital and dipolar parts, which can be as large, and isn't given as a value. It has hardly been tested at this nucleus, and may be several times off.", "Spin–orbit coupling is left out, which can move the gradients at and beside Ir. In our tests it moved some heavy elements' by next to nothing, and Bi's in Bi₂Se₃ by over half.", "The gradients are those of the magnetic state, whose order, uneven filling of the orbitals or slight distortion can give a site a gradient or an asymmetry that the structure's symmetry forbids.", "The gradient at Ir depends on how its open d shell is filled, which spin–orbit coupling, left out here, can change. In our tests on four salts of Fe with nearly degenerate d orbitals, the splittings were mostly 1.6 to 3 times too large.", "The remaining notes are on the crystal's structure and ground state.", "Without a U, r²SCAN can turn an insulating oxide or halide with moments into a metal.", "The magnetic orders were compared without spin–orbit coupling, which is strong on Ir, and can change which is lowest.", "r²SCAN can give a metal moments that are too large, or that the real one lacks, and can choose the wrong order."], "values": {"sites": {"Ir": {"isomer_shift_mm_per_s": 0.77, "quadrupole_splitting_mm_per_s": 0.94, "Vzz_1e21_V_per_m2": 5.68, "asymmetry": 0.65, "Vzz_axis": "at 79° to its shortest bond (to O)", "contact_hyperfine_field_T": null}}}, "structure": {"cell": {"a": 4.844, "b": 5.123, "c": 5.963, "alpha": 89.59, "beta": 85.13, "gamma": 84.98}, "sites": [["Ag", "2i", 0.0193, 0.2375, 0.1753], ["Ir", "2i", 0.4897, 0.2516, 0.6495], ["O", "2i", 0.2288, 0.4046, 0.8651], ["O", "2i", 0.2805, 0.955, 0.5979], ["O", "2i", 0.2864, 0.8916, 0.1432], ["O", "2i", 0.2991, 0.452, 0.4099]], "relaxed_in": "r²SCAN", "starting_structure": "a calculated one from the Open Quantum Materials Database"}, "ground_state": {"method": "r²SCAN", "program": "dft", "energy_above_hull_meV_per_atom": 58, "magnetic_order": "antiferromagnetic"}, "notes_on_the_results": {"notes": ["The parameters are for atoms at rest. Velocities are for the γ ray of 73 keV. The splitting has the sign of eQVzz, for the ground level's tabulated quadrupole moment Q of +751 mb (Stone, IAEA, INDC(NDS)-0833, 2021).", "At Ir the calculation gives a contact hyperfine field of size 60.8 T.", "By Löwdin's projections in the DFT code, Ir's d orbitals hold 6.61 electrons, and dxy + dx²−y² − (dxz + dyz)/2 − dz² is +0.01, with z along the axis of Vzz. These counts move charge from anions to cations, so they compare only between sites with like neighbours, and to about 0.03 electron. A positive imbalance makes Vzz more positive, but uneven p orbitals, which aren't counted, often outweigh it.", "The isomer shift is against Ir metal, from the density at the nucleus by a straight line that is fitted to the measured shifts of 7 sites. So few sites make the known error itself unsure, and five of them are complex ions, which we calculated in salts of our own choice.", "The remaining notes are on the crystal's structure and ground state.", "We don't give the band gap with spin–orbit coupling, which is in doubt."]}, "run_times": {"this_property": ["r²SCAN single point with electric field gradients (12 atoms, 1,386 k-points, spin-polarised): 3.6 min on 16 vCPUs (Intel Xeon).", "r²SCAN single point with electric field gradients on a coarser k-mesh as a check (12 atoms, 600 k-points, spin-polarised): 2.0 min on 16 vCPUs (Intel Xeon).", "r²SCAN single point (12 atoms, 600 k-points, spin-polarised): 3.0 min on 16 vCPUs (AMD EPYC).", "Together these used 2.3 vCPU-hours."]}}